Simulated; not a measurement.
{"formula": "Li3Cr2(CO3)2(PO4)2", "space_group": "P1", "property": "magnetic ground state among collinear orders", "method": {"name": "r²SCAN+U (U = 1 eV on Cr)", "program": "dft", "known_error": "On oxides and halides with a U in our tests, it told rightly whether a magnet has a net moment or is an antiferromagnet in 158 of 184, missed measured ordered moments by 0.3 μB on average, and gave an order to 10 of 11 that really have none. Its competing phases and elements may have used any of our builds. Put on one zero, their energies agreed within 0.13 meV per atom in nine of ten, but about one magnetic run in fifty ended in another state."}, "notes": ["The moments are spins alone, and a site's is that within a sphere whose radius is about 0.4 of its atom's shortest bond.", "A label such as Cr1 counts that element's sites, in the structure's order.", "In our tests on oxides, the gap in r²SCAN with a U missed measured ones by 0.5 eV on average, and was about as often too wide as too narrow."], "caution": "Some of these results are doubtful; see the notes after them.", "structure": {"cell": {"a": 4.964, "b": 6.223, "c": 8.326, "alpha": 95.17, "beta": 95.11, "gamma": 93.37}, "sites": [["Li", "1a", 0, 0, 0], ["Li", "1a", -0.0131, 0.3012, 0.6519], ["Li", "1a", 0.4839, 0.7505, 0.1886], ["Cr", "1a", 0.5537, 0.9475, 0.6049], ["Cr", "1a", 0.9433, 0.4168, 0.262], ["C", "1a", 0.0517, 0.4426, 0.993], ["C", "1a", 0.4485, 0.9355, 0.8772], ["P", "1a", 0.0235, 0.9395, 0.3566], ["P", "1a", 0.4817, 0.4341, 0.5083], ["O", "1a", 0.123, 0.4366, 0.8559], ["O", "1a", 0.1721, 0.4364, 0.4712], ["O", "1a", 0.2199, 0.4968, 0.1271], ["O", "1a", 0.2713, -0.071, 0.7521], ["O", "1a", 0.3264, 0.9045, 0.3916], ["O", "1a", 0.3809, 0.9249, 0.0176], ["O", "1a", 0.6108, 0.6479, 0.5893], ["O", "1a", 0.5488, 0.2622, 0.6235], ["O", "1a", 0.6117, 0.3757, 0.3491], ["O", "1a", 0.6976, 0.9553, 0.8402], ["O", "1a", 0.8103, 0.3885, 1.0333], ["O", "1a", 0.8983, 0.0156, 0.5102], ["O", "1a", 0.8703, 0.7321, 0.2705], ["O", "1a", 0.992, 0.1114, 0.2318]], "relaxed_in": "r²SCAN+U (U = 1 eV on Cr)", "starting_structure": "a calculated one from the Materials Project"}, "values": {"magnetic_order": "ferromagnetic", "kind_of_order_is_decided_in_this_method": false, "net_moment_μB_per_formula_unit": 5.0, "magnetisation_T": 0.23, "site_moments_μB": {"Cr1": 2.27, "Cr2": 2.01, "O3": -0.05, "O7": -0.03, "O8": -0.04, "O9": -0.07}, "list_of_orders": [{"order": "parallel spins", "energy_meV_per_magnetic_atom": 0}, {"order": "spins opposed in none of the Cr1–Cr2 pairs at 4.72 Å, none at 4.78 Å, none at 4.88 Å and all at 6.06 Å", "energy_meV_per_magnetic_atom": 0.7}, {"order": "spins opposed in none of the Cr1–Cr2 pairs at 4.72 Å, none at 4.78 Å, all at 4.88 Å and all at 6.06 Å", "energy_meV_per_magnetic_atom": 3.0}, {"order": "spins opposed in none of the Cr1–Cr2 pairs at 4.72 Å, none at 4.78 Å, all at 4.88 Å and none at 6.06 Å", "energy_meV_per_magnetic_atom": 3.4}, {"order": "spins opposed in all of the Cr1–Cr2 pairs at 4.72 Å, none at 4.78 Å, all at 4.88 Å and all at 6.06 Å", "energy_meV_per_magnetic_atom": 25}]}, "ground_state": {"method": "r²SCAN+U", "program": "dft", "energy_above_hull_meV_per_atom": 60}, "notes_on_the_results": {"notes": ["By their coarse meshes of k-points, the list's energies can be several meV off.", "The crystal's relaxation moved far from the starting structure.", "The magnetic order is undecided, since the lowest states are too close to rank with confidence. One of them has opposed spins and no net moment, and the values are for another.", "This is the lowest state found from 28 collinear starts. The list's distances and energies, per Cr, are from rougher runs with fewer k-points, on the structure relaxed from parallel spins. With the full k-points, and relaxed only where that promised a gain, the best other state lies 0.7 meV per Cr higher. The list leaves out further states, from +7.5 up.", "The electrons with a U may settle in several states, and this is the lowest that a search found in this cell."]}}